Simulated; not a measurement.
{"formula": "BaAg2MgV2O8", "space_group": "P-3", "property": "point defect", "of": {"defect": "Ag vacancy"}, "method": {"name": "DD-RSH-CAM supercell at one k-point, with the atoms held where r²SCAN left them after a search in PBEsol, and corrected for its size", "program": "VASP 6.6.1, with our DFT code for the band gap and the permittivities, and pydefect 0.10.1 for the correction"}, "notes": ["Charges from +1 to −1 were calculated, in a supercell of 84 atoms whose images lie 9.5 Å apart. There, at one mean-value k-point, away from Γ, VASP relaxed eight defect structures with PBEsol, and then, with r²SCAN, the best at each charge that the defect held. A relaxation stops, often at its first step in the second functional, once it is predicted to gain under 4 meV more in the first or 8 meV in the second, and that gain is counted. One that runs out of steps may have up to 50 meV left. The size correction (after Kumagai and Oba) uses a static permittivity of 10.4 to 16.7 by axis.", "VASP then ran DD-RSH-CAM on three of the defect's structures and on the perfect cell, with the atoms held. Those are the states that were stable in r²SCAN or might become so, and the hybrid hasn't tested any other charge. The valence-band top is the perfect cell's highest level, moved by r²SCAN's step from its k-point to the true top, and the gap of 5.8 eV is DD-RSH-CAM's by our DFT code. DD-RSH-CAM's share of exact exchange falls from 100% at short range to 24% at long range, which is the inverse of the crystal's electronic permittivity, and is half way between at 0.3 Å. Where a band edge is made of d levels whose shell isn't full, DD-RSH-CAM's gap can be far too wide: by 1 to 3 eV in the monoxides from MnO to NiO (Liu et al., 2020, J. Phys.: Condens. Matter 32, 015502). In our tests it is 0.7 eV too wide in TiO₂, whose shell is empty, and in LiCoO₂, whose cobalt has no moment, it is 6.5 eV where HSE06 gives 4.2.", "Only the nearest neighbours are listed, so longer bonds may be left out.", "The remaining notes are on the crystal's structure and ground state.", "r²SCAN puts Cu's and Ag's filled d levels too high, so such a compound's gap is typically 0.8 to 1.5 eV too narrow, and can close."], "caution": "Some of these results are doubtful; see the notes after them.", "values": {"host_band_gap_eV": 5.79, "stable_charges": [1, 0, -1], "further_charges_may_be_stable": true, "transition_levels": [{"charges": "+1/0", "above_valence_band_eV": 0.86, "below_conduction_band_eV": 4.94}, {"charges": "0/-1", "above_valence_band_eV": 1.3, "below_conduction_band_eV": 4.5}]}, "structure": {"cell": {"a": 5.509, "c": 7.215}, "sites": [["Ag", "2d", "1/3", "2/3", 0.3175], ["Ba", "1a", 0, 0, 0], ["Mg", "1b", 0, 0, 0.5], ["V", "2d", "1/3", "2/3", 0.7489], ["O", "2d", "1/3", "2/3", 0.9815], ["O", "6g", 0.0897, 0.3331, 0.6757]], "relaxed_in": "r²SCAN", "starting_structure": "a calculated one from the Materials Cloud three-dimensional crystals database, as copied in the data set Massive Atomic Diversity"}, "ground_state": {"method": "r²SCAN", "program": "our DFT code", "energy_above_hull_meV_per_atom": 0, "magnetic_order": "none"}, "notes_on_the_results": {"notes": ["As the Fermi level rises through the gap, the defect's charge goes from +1 to 0, then −1. (+1/0) lies 0.86 eV above the valence-band top and 4.94 eV below the conduction-band bottom. (0/−1) lies 1.30 eV above the valence-band top and 4.50 eV below the conduction-band bottom.", "Counting from the valence-band top, the study from r²SCAN's energies, in HSE06's gap of 4.4 eV, has (0/−1) at 0.93 eV. That puts (0/−1) 3.49 eV below HSE06's conduction-band bottom. That study's energy at a charge of 0 isn't plain r²SCAN's, whose self-interaction tends to spread a carrier. The trapped hole's energy is taken from its orbital, as calculated in the same structure without that carrier.", "At a charge of −1, its 4 nearest O (at first 2.33 to 2.42 Å away) move about 0.1 Å outwards. At a charge of 0, with one unpaired electron and 63% of the atoms' spin on one Ag and two O, its 4 nearest O (at first 2.33 to 2.42 Å away) move by up to 0.4 Å outwards. At a charge of +1, one O atom nearby moves 1.5 Å, and then has 1 O at 1.47 Å.", "At a charge of +1, DD-RSH-CAM leaves a force of 2.1 eV/Å, net of any in the perfect cell, on an atom, so that state might gain up to some tenths of an eV by relaxing. With self-interaction taken out, the study in r²SCAN traps a hole 0.93 eV from the valence-band top, at a charge of 0. Methods can differ by half an eV or more on such a carrier, even on one structure.", "No starting structure put a second hole into the first one's distortion, so a state with two may lie lower than any here, which would deepen its level or add one.", "In the study in r²SCAN, the last hole at a charge of +1 is bound hardly more deeply, if at all, than one that traps itself in the perfect crystal, which gains 0.67 eV with its self-interaction avoided. So it may belong or pass to the host, and that charge may not be stable."], "on_the_method": {"known_error": "This sort of defect wasn't checked systematically, but donors' levels deeper than 0.1 eV were 0.4 eV from measured ones on average, and anion vacancies' 0.2 eV."}}, "run_times": {"this_property": ["Our DFT code, r²SCAN DFPT permittivity and Born charges with their ground state (14 atoms, 4×4×4 k-mesh, further k-points of its own for the field's response): 9 s on 16 vCPUs (AMD EPYC).", "Our DFT code, RPA@r²SCAN dielectric matrix at one q-point with its ground state (14 atoms, 3 k-points, 791 empty bands, 150 eV screening cutoff): 16 s on 16 vCPUs (AMD EPYC).", "Our DFT code, DD-RSH-CAM single point (14 atoms, 24 k-points): 25 s on 16 vCPUs (AMD EPYC).", "Our DFT code, DD-RSH-CAM's screened stand-in single point with band energies (14 atoms, 24 k-points, bands at 2 k-points): 42 s on 16 vCPUs (AMD EPYC).", "Our DFT code, r²SCAN single point (14 atoms, 4×4×4 k-mesh): 8 s on 4 vCPUs (AMD EPYC).", "Our DFT code, HSE06 single point with band energies (14 atoms, 24 k-points, bands at 2 k-points): 29 s on 16 vCPUs (AMD EPYC).", "Our DFT code, r²SCAN single point with band energies (14 atoms, 108 k-points, bands at 4 k-points): 10 s on 4 vCPUs (AMD EPYC).", "Our DFT code, r²SCAN DFPT Γ-point phonons, permittivity and Born charges with their ground state (14 atoms, 4×4×4 k-mesh, further k-points of its own for the field's response): 22 s on 16 vCPUs (AMD EPYC).", "Our DFT code, r²SCAN DFPT Γ-point phonons with their ground state (14 atoms, 192 k-points): 46 s on 16 vCPUs (AMD EPYC).", "pydefect, finite-size charge corrections, 13 runs: 2 to 3 s each on 4 vCPUs, summing to 28 s.", "Its runs, timed or not, include those on the perfect crystal, and the semilocal search for the defect's structures."]}}